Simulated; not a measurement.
{"formula": "Li8PuO6", "space_group": "R-3", "property": "effective masses", "method": {"name": "r²SCAN without spin–orbit coupling or phonons, as the bare bands' conductivity masses, averaged over each edge's carriers at 300 K", "program": "The DFT code and BoltzTraP2 26.3.1"}, "notes": ["A carrier's mass is the harmonic mean over directions.", "The distance to the next band is the least at one k-point, among the states within 0.1 eV of the edge.", "A density-of-states mass is that of one band with both spins which would hold as many carriers.", "The moments are held in their order, which a real crystal may have lost at 300 K. Another order, even of nearly the same energy, can halve or double a heavy mass.", "In reality an actinide's 5f bands are much changed by spin–orbit coupling and by correlation, which are left out, so the figures for any edge that is made of them are only a rough guide.", "Coordinates of k are in the reciprocal axes of the conventional cell.", "The remaining notes are on the crystal's structure and ground state.", "A partly filled 5f shell has several states in r²SCAN, and a calculation can end in one that is up to 0.1 eV per atom above the lowest, with another gap and another ranking of the magnetic orders.", "r²SCAN puts the filled 5f levels of plutonium too high and the empty ones too low, so the real gap may be much wider than r²SCAN's, as it was by 1.5 to 2 eV in our tests of three dioxides.", "r²SCAN can choose the wrong magnetic order, or give one to a crystal that really has none."], "caution": "Some of these results are doubtful; see the notes after them.", "structure": {"cell": {"a": 5.563, "c": 16.038}, "sites": [["Li", "6c", 0, 0, 0.3566], ["Li", "18f", 0.0229, 0.3765, 0.8761], ["Pu", "3a", 0, 0, 0], ["O", "18f", 0.0076, 0.3577, 0.7523]], "relaxed_in": "r²SCAN", "starting_structure": "a calculated one from the Open Quantum Materials Database"}, "values": {"electron_mass_mₑ": 7.7, "electron_masses_by_direction_mₑ": {"in the ab plane": 12, "along c": 4.4}, "electron_density_of_states_mass_mₑ": 4.9, "effective_density_of_conduction_states_at_300_K_per_cm3": 2.7e+20, "conduction_bottom_at": "zone-boundary point k = (0, 0, 1.5)", "distance_to_the_next_conduction_band_of_its_spin_eV": 0.64, "distance_to_the_conduction_bottom_of_the_other_spin_eV": 1.1, "hole_mass_mₑ": 25, "hole_masses_by_direction_mₑ": {"in the ab plane": 42, "along c": 14}, "hole_density_of_states_mass_mₑ": 9.1, "effective_density_of_valence_states_at_300_K_per_cm3": 6.9e+20, "valence_top_at": "Γ", "distance_to_the_next_valence_band_of_its_spin_eV": 0.13, "distance_to_the_valence_top_of_the_other_spin_eV": 2.05}, "ground_state": {"method": "r²SCAN", "program": "dft", "energy_above_hull_meV_per_atom": 16, "magnetic_order": "ferromagnetic", "kind_of_order_is_decided_in_this_method": false}, "notes_on_the_results": {"notes": ["HSE06 puts the valence top at zone-boundary point k = (0, 0.5, 1), so the holes' masses may differ from these.", "The gap of these bands, 1.13 eV, is well under HSE06's, 3.64, so their edges may be other states than the real ones, or have other shapes.", "The remaining notes are on the crystal's structure and ground state.", "The ground state's moments on plutonium are the spins alone, without the orbital moments that spin–orbit coupling brings. The real moments on plutonium, and their order, may be quite different, or they may vanish.", "The magnetic order is undecided, since the lowest states are too close to rank with confidence.", "The gap depends on the order: in r²SCAN and on the same k-points, another state, with opposed spins and no net moment, has a gap that is 0.09 eV wider."], "on_the_method": {"known_error": "We have no test on magnets or on bands as narrow as its electrons' and holes', whose masses depend strongly on the functional, and whose real carriers often hop as small polarons."}}, "run_times": {"this_property": ["r²SCAN single point with band energies, 4 runs (15 atoms, 400 k-points, spin-polarised): from 23 s to 67 s (both of those: bands at 320 k-points) on 16 vCPUs (Intel Xeon), summing to 2.7 min.", "BoltzTraP2, band interpolation and Boltzmann transport (15 atoms, 4 bands, 148 irreducible k-points): 5 s on 4 vCPUs (AMD EPYC).", "Together these used 43 vCPU-minutes."]}}